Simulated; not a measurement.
{"formula": "C7H15BF3N3O3S", "space_group": "P-1", "property": "effective masses", "method": {"name": "r²SCAN+rVV10 without spin–orbit coupling or phonons, as the bare bands' conductivity masses, averaged over each edge's carriers at 300 K", "program": "The DFT code and BoltzTraP2 26.3.1"}, "notes": ["A carrier's mass is the harmonic mean over directions.", "The distance to the next band is the least at one k-point, among the states within 0.1 eV of the edge.", "A density-of-states mass gives the effective density of states at 300 K, and can lie under the conductivity mass where a band isn't parabolic.", "Values are capped at 50 mₑ. A heavier mass is only rough, and the interpolation's noise can make it far too light.", "Coordinates of k are in the reciprocal axes of the conventional cell.", "The remaining notes are on the crystal's structure and ground state.", "In a crystal of molecules, the gap in r²SCAN+rVV10 was typically 35 to 45% narrower than by G₀W₀ in our tests."], "caution": "The crystal's structure or ground state is in some doubt; see the notes after the results.", "structure": {"cell": {"a": 8.462, "b": 9.229, "c": 9.811, "alpha": 114.37, "beta": 91.19, "gamma": 117.34}, "sites": [["C", "2i", -0.0339, 0.1312, 0.2096], ["C", "2i", 0.1743, 0.9565, 0.5925], ["C", "2i", 0.2378, 0.6428, 0.2225], ["C", "2i", 0.3294, 0.1445, 0.8371], ["C", "2i", 0.3046, 0.5477, 0.6037], ["C", "2i", 0.332, 0.1001, 0.5983], ["C", "2i", 0.3958, 0.6108, 0.1846], ["H", "2i", 0.0583, 0.8704, 0.2839], ["H", "2i", 0.0825, 0.9211, 0.9137], ["H", "2i", 0.0281, 0.2331, 0.9452], ["H", "2i", -0.0098, 0.2711, 0.2723], ["H", "2i", 0.061, 0.8389, 0.4954], ["H", "2i", 0.1055, 0.4037, 0.85], ["H", "2i", 0.0916, 0.1298, 0.2329], ["H", "2i", 0.1152, 0.51, 0.193], ["H", "2i", 0.1785, 0.6418, 0.0191], ["H", "2i", 0.2683, 0.7354, 0.3458], ["H", "2i", 0.3045, 0.8506, 0.1648], ["H", "2i", 0.3681, 0.2017, 0.9615], ["H", "2i", 0.3833, 0.1292, 0.5074], ["H", "2i", 0.3734, 0.5396, 0.0591], ["H", "2i", 0.4032, 0.5237, 0.2298], ["B", "2i", 0.0157, 0.7402, 0.1572], ["O", "2i", 0.3465, 0.7814, 0.8861], ["O", "2i", 0.385, 0.2388, 0.1828], ["O", "2i", 0.504, 0.097, 0.2852], ["N", "2i", 0.1765, 0.9869, 0.742], ["N", "2i", 0.1936, 0.7214, 0.1336], ["N", "2i", 0.4261, 0.2165, 0.7526], ["S", "2i", 0.4581, 0.7746, 0.7763], ["F", "2i", 0.133, 0.5164, 0.578], ["F", "2i", 0.2963, 0.4081, 0.6207], ["F", "2i", 0.3626, 0.542, 0.4763]], "relaxed_in": "r²SCAN+rVV10", "starting_structure": "a measured one from the Crystallography Open Database"}, "values": {"electron_mass_mₑ": 12, "electron_masses_by_direction_mₑ": {"at 22° from [011]": 5.3, "at 9° from a": 17, "at 12° from [01−1]": "over 50"}, "electron_density_of_states_mass_mₑ": 8.2, "effective_density_of_conduction_states_at_300_K_per_cm3": 5.8e+20, "conduction_bottom_at": "zone-boundary point k = (0, 0.5, −0.5)", "distance_to_the_next_conduction_band_eV": 0.06, "hole_mass_mₑ": 17, "hole_masses_by_direction_mₑ": {"at 9° from [1−1−1]": 9.2, "at 10° from [101]": 26, "at 16° from [110]": 39}, "hole_density_of_states_mass_mₑ": 14, "effective_density_of_valence_states_at_300_K_per_cm3": 1.3e+21, "valence_top_at": "near k = (0.03, 0.11, −0.26)", "distance_to_the_next_valence_band_eV": 0.0}, "ground_state": {"method": "r²SCAN+rVV10", "program": "dft", "energy_above_hull_meV_per_atom": 362, "magnetic_order": "none"}, "notes_on_the_results": {"notes": ["Electrons, whose edge lies at the zone-boundary point k = (0, 0.5, −0.5): 5.29 mₑ at 22° from [011], 17.1 at 9° from a and 78 at 12° from [01−1], with a harmonic mean of 11.5. Their density-of-states mass, with all bands and valleys, is 8.16 mₑ. At the edge's own wavevector, the next band lies 0.18 eV higher. Among the states within 0.1 eV of the edge, that vertical distance falls to about 0.06 eV.", "The valence band comes within 0.02 eV of its top at the zone-boundary point k = (0, 0.5, −0.5) too.", "The remaining notes are on the crystal's structure and ground state.", "The crystal's relaxation moved far from the starting structure.", "Its volume ends 6% smaller than in the measured structure from which it began. The calculation leaves out thermal and zero-point expansion."], "on_the_method": {"known_error": "We have no test on crystals of molecules or on bands as narrow as its electrons' and holes', whose masses depend strongly on the functional, and whose real carriers often hop as small polarons."}}, "run_times": {"this_property": ["r²SCAN+rVV10 single point with band energies, 5 runs (66 atoms, 3×3×3 k-mesh): from 17 s (bands at 51 k-points) to 77 s (bands at 320 k-points) on 16 vCPUs, summing to 4.0 min.", "BoltzTraP2, band interpolation and Boltzmann transport (66 atoms, 8 bands, 311 irreducible k-points): 4 s on 4 vCPUs (AMD EPYC).", "Together these used 64 vCPU-minutes."]}}